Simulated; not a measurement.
{"formula": "Na2AgBr3", "space_group": "Immm", "property": "refractive index and optical absorption", "method": {"name": "r²SCAN+rVV10 by independent particles, moved to HSE06's gap, without excitons, local fields, phonons or spin–orbit coupling", "program": "dft", "known_error": "In our tests on 54 crystals with direct gaps over 1.2 eV, it missed the refractive index measured below the gap by 3% on average, while Abbe numbers were about a quarter too high, and absorption near the edge was often only half the measured."}, "notes": ["The onsets share the error of HSE06's gap. In our tests on 80 compounds of Cu or Ag, HSE06 missed the measured gap by 0.35 eV on average, and was usually too narrow.", "The remaining notes are on the crystal's structure and ground state.", "r²SCAN+rVV10 puts Cu's and Ag's filled d levels too high, so such a compound's gap is typically 1 to 2 eV too narrow, and can close."], "values": {"refractive_index_at_long_wavelengths": 1.85, "electronic_permittivity": 3.42, "refractive_index_at_589_nm": 1.89, "refractive_index_at_589_nm_by_polarisation": {"along a": 1.88, "along b": 1.91, "along c": 1.87}, "birefringence_at_long_wavelengths": 0.028, "birefringence_at_589_nm": 0.036, "abbe_number": 29, "onset_of_direct_absorption_at_1_per_μm_eV": 4.83, "onset_above_band_gap_eV": 1.31, "onset_of_direct_absorption_at_10_per_μm_eV": 5.1, "direct_absorption_at_589_nm_per_μm": 0, "efficiency_of_an_ideal_solar_cell_0.5_μm_thick_by_direct_absorption_percent": 0.0}, "structure": {"cell": {"a": 4.144, "b": 5.838, "c": 12.333}, "sites": [["Na", "4i", 0, 0, 0.3339], ["Ag", "2a", 0, 0, 0], ["Br", "2d", 0.5, 0, 0.5], ["Br", "4j", 0.5, 0, 0.1632]], "relaxed_in": "r²SCAN+rVV10", "starting_structure": "a calculated one from the Alexandria database"}, "ground_state": {"method": "r²SCAN+rVV10", "program": "dft", "energy_above_hull_meV_per_atom": 10, "magnetic_order": "none"}, "notes_on_the_results": {"notes": ["Every transition is moved up by 0.82 eV, which makes the least direct gap 4.07 eV, as in HSE06. The band gap in HSE06 is 3.53 eV, and without phonons nothing is absorbed between the two.", "The transition across r²SCAN+rVV10's least direct gap, at Γ, is forbidden or nearly so: its Kane energy 2|p|²/m is under 0.01 eV. The first transition at that point whose mean Kane energy is 1 eV or more lies 0.82 eV higher.", "Direct absorption that is under 1 per μm, but can still matter in a thick piece, begins at the least direct gap of 4.07 eV.", "Some polarisation reaches 1 per μm at 4.56 eV, and at 4.86 eV all of them do, a spread of 0.30 eV. By axis, it is first reached at 4.56 eV along a, 4.86 eV along b and 4.69 eV along c. In between, the strongest absorption falls back to 1.3 per μm, at 4.83 eV.", "Up to 11 eV, the mean ε₂, smoothed by 0.1 eV, has peaks of 2.8 at 5.9 eV, 3.7 at 7.1 eV and 5.3 at 10.0 eV."]}, "run_times": {"this_property": ["HSE06 single point with band energies (6 atoms, 72 k-points, bands at 4 k-points): 10 s on 16 vCPUs (Intel Xeon).", "r²SCAN+rVV10 single point with independent-particle optics (6 atoms, 120 k-points, 60-point k-mesh for the optics, 57 bands, k·p interpolation between the k-points): 29 s on 4 vCPUs (Intel Xeon).", "r²SCAN+rVV10 single point with independent-particle optics (6 atoms, 120 k-points, 1 k-point for the optics, 13 empty bands): 22 s on 4 vCPUs (Intel Xeon).", "Together these used 6.1 vCPU-minutes."]}}